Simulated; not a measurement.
{"formula": "InSnVF6", "space_group": "P1", "property": "orbital make-up of the electronic states", "method": {"name": "r²SCAN+U+rVV10 (U = 1 eV on V), with Löwdin's projections of the states", "program": "our DFT code", "known_error": "In our tests on eleven compounds of Cr to Ni, VASP's U, which acts on other orbitals than our DFT code's, gave the d states 1 to 9 points more of the valence edge, in one made the lowest empty state another band's, and moved the d states' centre up by up to 0.4 eV and the anion's p down by up to 0.6 in the five where those were compared, while another choice of orbitals often changes a share by 10 to 60% of itself."}, "notes": ["Our DFT code projects the states on free atoms' orbitals, made orthogonal by Löwdin's method, and our own script averages over energy, so counts and shares are approximate.", "A shell's centre is the mean energy of the middle 80% of its filled states, over all its element's atoms, and its marks are the means around their 10% and 90% points. Its count includes its share of the bonds, so a formally empty shell has one too.", "What a shell has below the lowest energy that is counted, as in the 2s bands of N, O and F, is left out, so its count can be short.", "Energies are from the valence-band top, and states are counted down to −12 eV, or −17 for In 5s and Sn 5s. A shell may have gaps between its marks, so its centre is a mean and needn't be a level. Weight in a distant band can pull a mark far out, and the centre too.", "The U lowers the filled states of the shell that it acts on and raises the empty ones, so these figures depend on its size.", "The shares of the highest filled and the lowest empty state are means over any states that are degenerate with them. Those within 0.3 eV can differ, since a flatter band nearby can outweigh that state.", "The rest of the states lies in shells that aren't named, such as most elements' outer s, or in no orbital, as between the atoms. Most metals' empty p shells aren't projected on, so their neighbours' counts and shares take in part of that weight.", "These states are calculated without spin–orbit coupling, which would split In 5p and Sn 5p.", "The remaining notes are on the crystal's structure and ground state.", "In our tests on five chlorides and bromides, the gap in r²SCAN with a U was up to 1.5 eV too narrow. We have tested no fluoride, whose gap may be several eV too narrow.", "r²SCAN+U+rVV10 can choose the wrong magnetic order, or give one to a crystal that really has none."], "caution": "The crystal's structure or ground state is in some doubt; see the notes after the results.", "structure": {"cell": {"a": 4.821, "b": 5.713, "c": 5.623, "alpha": 114.36, "beta": 88.95, "gamma": 91.22}, "sites": [["In", "1a", 0, 0, 0], ["Sn", "1a", 0.4684, 0.331, 0.6518], ["V", "1a", 0.5683, 0.6702, 0.3449], ["F", "1a", 0.2888, 0.8154, 0.2246], ["F", "1a", 0.3854, 0.7736, 0.6814], ["F", "1a", 0.3785, 0.3293, 0.2545], ["F", "1a", 0.7585, 0.0163, 0.4694], ["F", "1a", 0.7595, 0.5447, 0.016], ["F", "1a", 0.808, 0.5083, 0.514]], "relaxed_in": "r²SCAN+U+rVV10 (U = 1 eV on V)", "starting_structure": "a calculated one from the Alexandria database"}, "values": {"filled_shells": {"In 5s": {"electrons_per_atom": 1.8, "centre_eV": -1.24, "lower_mark_eV": -6.1, "upper_mark_eV": -0.3}, "In 5p": {"electrons_per_atom": 0.5, "centre_eV": -4.41, "lower_mark_eV": -6.4, "upper_mark_eV": -0.7}, "Sn 5s": {"electrons_per_atom": 1.7, "centre_eV": -4.27, "lower_mark_eV": -8.0, "upper_mark_eV": -1.3}, "Sn 5p": {"electrons_per_atom": 0.8, "centre_eV": -4.49, "lower_mark_eV": -6.4, "upper_mark_eV": -1.2}, "V 3d": {"electrons_per_atom": 2.9, "centre_eV": -2.48, "lower_mark_eV": -6.3, "upper_mark_eV": -0.2}, "F 2p": {"electrons_per_atom": 5.6, "centre_eV": -4.99, "lower_mark_eV": -6.5, "upper_mark_eV": -3.7}}, "shares_within_0.3_eV_of_the_valence_band_top_percent": {"V 3d": 61, "F 2p": 20, "In 5s": 13, "Sn 5s": 2, "Sn 5p": 2, "In 5p": 1, "the rest": 1}, "shares_within_0.3_eV_of_the_conduction_band_bottom_percent": {"V 3d": 86, "F 2p": 11, "Sn 5p": 1, "In 5p": 1, "the rest": 1}, "shares_of_the_highest_filled_state_percent": {"V 3d": 47, "F 2p": 25, "In 5s": 19, "Sn 5s": 4, "Sn 5p": 2, "In 5p": 1, "the rest": 1}, "shares_of_the_lowest_empty_state_percent": {"V 3d": 87, "F 2p": 9, "Sn 5p": 2, "In 5p": 1, "the rest": 1}, "other_spins_edge_below_the_valence_band_top_eV": 0.37, "other_spins_edge_above_the_conduction_band_bottom_eV": 1.22, "top_and_bottom_have_opposite_spins": false}, "ground_state": {"method": "r²SCAN+U+rVV10", "program": "our DFT code", "energy_above_hull_meV_per_atom": 80, "magnetic_order": "ferromagnetic", "kind_of_order_is_decided_in_this_method": false}, "notes_on_the_results": {"notes": ["The remaining notes are on the crystal's structure and ground state.", "The crystal's relaxation moved far from the starting structure.", "The magnetic order is undecided, since the lowest states are too close to rank with confidence.", "The gap depends on the order: in r²SCAN+U+rVV10 and on the same k-points, another state, with opposed spins and no net moment, has a gap that is 0.08 eV wider.", "The electrons with a U may settle in several states, and this is the lowest that a search found in this cell."]}, "run_times": {"this_property": ["Our DFT code, r²SCAN+U+rVV10 single point with density of states (9 atoms, 5×5×5 k-mesh, 1,452-point k-mesh for the density of states, spin-polarised): 91 s on 16 vCPUs (AMD EPYC)."]}}